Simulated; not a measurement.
{"formula": "YScPd4Sn2", "space_group": "R-3m", "property": "orbital make-up of the electronic states", "method": {"name": "r²SCAN, with Löwdin's projections of the states", "program": "our DFT code", "known_error": "In our tests on 61 crystals, our DFT code and VASP agreed within 0.05 eV on a centre and 1 point on a share nine times in ten, but another choice of orbitals often changes a share by 10 to 60% of itself, and typically moves a centre by 0.1 eV, or by 0.3 for an early metal's d and 0.7 for a metal's p."}, "notes": ["Our DFT code projects the states on free atoms' orbitals, made orthogonal by Löwdin's method, and our own script averages over energy, so counts and shares are approximate.", "A shell's centre is the mean energy of the middle 80% of its filled states, over all its element's atoms, and its marks are the means around their 10% and 90% points. Its count includes its share of the bonds, so a formally empty shell has one too.", "Energies are from the Fermi level, and states are counted down to −12 eV, or −17 for Y 4d, Sc 3d, Sn 5s and Sn 5p. A shell may have gaps between its marks, so its centre is a mean and needn't be a level. Weight in a distant band can pull a mark far out, and the centre too.", "Densities of states are of both spins, and are converged to about 5%, except beside narrow peaks and in dips. Those at the Fermi level are averaged over about 0.1 eV, so beside a steep edge they take in its tail.", "The rest of the states lies in shells that aren't named, such as most elements' outer s, or in no orbital, as between the atoms. Most metals' empty p shells aren't projected on, so their neighbours' counts and shares take in part of that weight.", "The d shells of Y and Sc are wide enough to take in part of the neighbours' states, so their weight in the filled states and at the Fermi level can be too high.", "These states are calculated without spin–orbit coupling, which would split Sn 5p."], "values": {"filled_shells": {"Y 4d": {"electrons_per_atom": 2.0, "centre_eV": -2.79, "lower_mark_eV": -6.4, "upper_mark_eV": -0.4}, "Sc 3d": {"electrons_per_atom": 1.7, "centre_eV": -2.65, "lower_mark_eV": -5.6, "upper_mark_eV": -0.3}, "Pd 4d": {"electrons_per_atom": 9.3, "centre_eV": -3.36, "lower_mark_eV": -4.6, "upper_mark_eV": -2.0}, "Sn 5s": {"electrons_per_atom": 1.3, "centre_eV": -8.05, "lower_mark_eV": -9.1, "upper_mark_eV": -2.5}, "Sn 5p": {"electrons_per_atom": 3.0, "centre_eV": -3.22, "lower_mark_eV": -5.4, "upper_mark_eV": -0.5}}, "states_at_the_fermi_level_per_eV_per_atom": 0.46, "mean_states_per_eV_per_atom_in_ranges_from_the_fermi_level": {"−1.5 to 0 eV": 0.54, "−0.3 to 0 eV": 0.52, "0 to 0.3 eV": 0.41, "0 to 1.5 eV": 0.33}, "shares_at_the_fermi_level_percent": {"Pd 4d": 29, "Sn 5p": 28, "Sc 3d": 17, "Y 4d": 15, "Sn 5s": 2, "the rest": 9}, "states_at_the_fermi_level_per_eV_per_atom_of_its_element": {"Y 4d": 0.55, "Sc 3d": 0.64, "Pd 4d": 0.27, "Sn 5s": 0.033, "Sn 5p": 0.53}}, "structure": {"cell": {"a": 4.655, "c": 23.646}, "sites": [["Y", "3a", 0, 0, 0], ["Sc", "3b", 0, 0, 0.5], ["Pd", "6c", 0, 0, 0.1271], ["Pd", "6c", 0, 0, 0.3863], ["Sn", "6c", 0, 0, 0.2481]], "relaxed_in": "r²SCAN", "starting_structure": "a calculated one from the Alexandria database"}, "ground_state": {"method": "r²SCAN", "program": "our DFT code", "energy_above_hull_meV_per_atom": 14, "magnetic_order": "none"}, "notes_on_the_results": {"notes": ["Within 1.5 eV of the Fermi level the density of states, per eV and atom and averaged over about 0.1 eV, is highest (0.76) at −1.10 eV. It stays above half of that from −1.43 to +0.58 eV. Within 1.5 eV of the Fermi level it is lowest (0.23) at the lower end of that range."]}, "run_times": {"this_property": ["Our DFT code, r²SCAN single point with density of states (8 atoms, 9×9×9 k-mesh, 17×17×17 k-mesh for the density of states): 31 s on 16 vCPUs (AMD EPYC)."]}}